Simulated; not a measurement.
{"formula": "GdAl2", "space_group": "Fd-3m", "property": "relaxed structure and ground state", "method": {"name": "r²SCAN", "program": "VASP 6.6.1", "in_general": "The crystal is relaxed with density functional theory in VASP, a plane-wave PAW code, using r²SCAN, a meta-GGA functional, with spin. DFT starts from a learned potential's guess (PET-MAD or PET-OMat) where that lies near the starting structure, and from the starting structure too where the guess goes far. A few collinear magnetic orders are tried wherever a moment survives, and the relaxation keeps the starting symmetry unless such an order lowers it. All this is at 0 K, for perfectly ordered crystals, without zero-point energy, spin–orbit coupling, a Hubbard U or long-range dispersion forces. VASP gives the energies, forces and stresses, and our own optimiser moves the atoms and the cell, with the stress corrected for the finite cutoff."}, "values": {"volume_Å3_per_atom": 20.41, "density_g_per_cm3": 5.73, "formation_energy_eV_per_atom": -0.567, "cohesive_energy_eV_per_atom": 4.31, "band_gap_eV": 0.0, "magnetic_order": "ferromagnetic", "net_spin_moment_μB_per_formula_unit": 7.55, "largest_atomic_spin_moment_μB": 7.33}, "structure": {"origin_choice": 2, "cell": {"a": 7.883}, "sites": [["Gd", "8a", 0.125, 0.125, 0.125], ["Al", "16d", 0.5, 0.5, 0.5]], "relaxed_in": "r²SCAN", "starting_structure": "a calculated one from the Materials Project", "before_relaxation": {"space_group": "Fd-3m", "origin_choice": 2, "cell": {"a": 7.884}, "sites": [["Gd", "8a", 0.125, 0.125, 0.125], ["Al", "16d", 0.5, 0.5, 0.5]]}}, "notes_on_the_results": {"notes": ["Relaxed GdAl₂: space group Fd-3m, 6 atoms in the primitive cell, 20.41 Å³ per atom, 5.73 g/cm³", "Neighbours: Gd has 12 Al at 3.27 Å and 4 Gd at 3.41 Å. Al has 6 Al at 2.79 Å and 6 Gd at 3.27 Å [icosahedron].", "Formation energy: −0.567 eV per atom, from ferromagnetic hcp Gd (space group P6_3/mmc) and fcc Al (space group Fm-3m).", "Magnetism: ferromagnetic, with a net moment of 7.55 μB per formula unit (μ₀M = 1.437 T). The moments within atomic spheres, whose radii are about 0.4 of each atom's shortest bond and so grow with it, are Gd 7.33, Al −0.04 μB.", "This is the lowest state found from six collinear starts. On the structure relaxed from parallel spins, rougher runs with fewer k-points give the states these energies in meV per Gd, by the share of Gd–Gd pairs that are opposed: parallel, 0; 1/4 at 3.41 Å and 3/4 at 6.54 Å, +22; 1/4 at 3.41 Å and 7/12 at 6.54 Å, +24; half at 3.41 Å and half at 6.54 Å, +39; all at 3.41 Å and all at 6.54 Å, +62. With each relaxed and with the full k-points, the best other state lies 23 meV per Gd higher. The list leaves out further states, from +69 up.", "Band gap (r²SCAN): none, so it is a metal. The density of states at the Fermi level, averaged over about 0.1 eV, is 0.36 per eV per atom. Its spin polarisation is 11%, in favour of the minority spin."]}, "run_times": {"this_calculation": ["VASP, r²SCAN single point, 9 runs (spin-polarised): from 55 s (6 atoms, 4×4×4 k-mesh, light settings) to 10 min (12 atoms, 108 k-points, light settings) on 4 vCPUs, summing to 35 min.", "VASP, r²SCAN single point, 3 runs (spin-polarised): from 6.4 min (12 atoms, 256 k-points) to 31 min (24 atoms, 128 k-points) on 16 vCPUs (AMD EPYC), summing to 56 min.", "The learned potential PET-OMat, finite-difference Hessian to precondition DFT's relaxation, 4 runs: from 7 s (6 atoms) to 11 s (24 atoms) on 4 vCPUs (Intel Xeon), summing to 35 s.", "VASP, r²SCAN relaxation, 4 runs (spin-polarised): from 3.5 min (6 atoms, 6×6×6 k-mesh, 3 steps) to 38 min (24 atoms, 54 k-points, 4 steps) on 16 vCPUs, summing to 72 min.", "VASP, r²SCAN single point with band energies (6 atoms, 8×8×8 k-mesh, bands at 45 k-points, spin-polarised): 2.5 min on 16 vCPUs (Intel Xeon).", "Together these used 37 vCPU-hours."]}}